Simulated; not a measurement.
{"formula": "LiNbRhIn", "space_group": "F-43m", "property": "relaxed structure and formation energy", "method": {"name": "r²SCAN", "program": "dft", "known_error": "On alloys and other crystals with few anions or none in our tests, it missed measured formation enthalpies by 0.05 eV per atom and volumes by 1.5% on average. Its competing phases and elements may have used any of our builds. Put on one zero, their energies agreed within 0.13 meV per atom in nine of ten, but about one magnetic run in fifty ended in another state."}, "notes": ["A learned potential took the relaxation's first steps, and DFT finished it. No distortion of lower symmetry was looked for, except any that an order of spins or orbitals brings, so the crystal may be unstable against one.", "The hull is built from a list of measured and predicted phases of these elements, in the same method. Most of those were relaxed by a learned potential and then loosely by DFT, which in a few left the potential's cell as it was.", "In our tests the cohesive energies of 22 transition metals missed by 0.4 eV per atom on average, and a compound carries its elements' errors in proportion.", "Our list of phases has no other structure of this formula, so none was compared.", "In an intermetallic compound, boride, carbide or silicide of a transition metal, the gap in r²SCAN can be too wide as well as too narrow."], "values": {"formation_energy_eV_per_atom": -0.449, "energy_above_hull_meV_per_atom": 0, "cohesive_energy_eV_per_atom": 4.41, "band_gap_eV": 0.74, "gap_is_direct": false, "least_direct_gap_eV": 1.15, "density_g_per_cm3": 8.39, "volume_Å3_per_atom": 15.71, "magnetic_order": "none", "dimensions_of_bonding": 3, "is_polar": false, "nearest_neighbours_Å": {"Li–In": 2.73, "Li–Nb": 2.73, "Nb–Rh": 2.73}, "neighbours": {"Li": "4 Nb at 2.73 Å, 4 In at 2.73 Å and 6 Rh at 3.16 Å", "Nb": "4 Rh at 2.73 Å, 4 Li at 2.73 Å and 6 In at 3.16 Å", "Rh": "4 Nb at 2.73 Å, 4 In at 2.73 Å and 6 Li at 3.16 Å", "In": "4 Li at 2.73 Å, 4 Rh at 2.73 Å and 6 Nb at 3.16 Å"}, "lowest_mixture_of_other_formulas": [{"formula": "Nb2Rh", "space_group": "P4_2/mnm", "share_of_atoms": 0.328, "formation_energy_eV_per_atom": -0.365, "structure_is_from": "Alexandria"}, {"formula": "LiRhIn2", "space_group": "Fm-3m", "share_of_atoms": 0.312, "formation_energy_eV_per_atom": -0.498, "structure_is_from": "the Materials Project"}, {"formula": "Li3In2", "space_group": "R-3m", "share_of_atoms": 0.234, "formation_energy_eV_per_atom": -0.374, "structure_is_from": "the Materials Project"}, {"formula": "LiNbRh2", "space_group": "Fm-3m", "share_of_atoms": 0.125, "formation_energy_eV_per_atom": -0.493, "structure_is_from": "the Materials Project"}], "energy_above_that_mixture_meV_per_atom": -24}, "structure": {"cell": {"a": 6.312}, "sites": [["Li", "4a", 0, 0, 0], ["Nb", "4c", 0.25, 0.25, 0.25], ["Rh", "4b", 0.5, 0.5, 0.5], ["In", "4d", 0.75, 0.75, 0.75]], "relaxed_in": "r²SCAN", "before_relaxation": {"source": "a calculated one from the Open Quantum Materials Database", "space_group": "F-43m", "cell": {"a": 6.346}, "sites": [["Li", "4a", 0, 0, 0], ["Nb", "4c", 0.25, 0.25, 0.25], ["Rh", "4b", 0.5, 0.5, 0.5], ["In", "4d", 0.75, 0.75, 0.75]]}}, "notes_on_the_results": {"notes": ["The formation energy is relative to bcc Li, bcc Nb, fcc Rh and tetragonal In.", "The relaxed crystal is itself among the listed phases, one from our own calculations.", "No moments survive from a start with parallel spins.", "The band gap is indirect, from W to X. The least direct gap lies at W."]}, "run_times": {"relaxation_and_ground_state": ["The learned potential PET-MAD, first guess at the structure, which DFT may not use (4 atoms): 11 s on 4 vCPUs (AMD EPYC).", "r²SCAN single point, 2 runs (4 atoms): 3 s (5×5×5 k-mesh, spin-polarised) and 3 s (9×9×9 k-mesh) on 4 vCPUs (AMD EPYC).", "r²SCAN relaxation (4 atoms, 5×5×5 k-mesh, 4 steps): 8 s on 4 vCPUs (AMD EPYC).", "r²SCAN single point with band energies, 2 runs (4 atoms, 7×7×7 k-mesh): 4 s (bands at 74 k-points) and 6 s (bands at 6 k-points) on 4 vCPUs (AMD EPYC).", "Together these used 2.3 vCPU-minutes."]}}